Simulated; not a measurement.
{"formula": "TlUTe2Cl", "space_group": "P2_1/m", "property": "electric field gradients and quadrupole couplings", "method": {"name": "r²SCAN+rVV10", "program": "dft", "known_error": "In our tests on 74 crystals, none a known magnet or with a U, 83 quadrupole couplings lay typically 10% from the measured ones, but small ones can be far off, and in four salts with nearly degenerate d orbitals Fe's Mössbauer splittings were mostly 1.6 to 3 times too large."}, "notes": ["The gradients are for atoms at rest. Vzz is the tensor's principal value of largest size. A coupling is the size of eQVzz/h, for the isotope's tabulated quadrupole moment Q (Stone, IAEA, INDC(NDS)-0833, 2021). A site's number counts its element's sites in the structure's order.", "Spin–orbit coupling is left out, which can move the gradients at and beside Tl, U and Te. In our tests it moved some heavy elements' by next to nothing, and Bi's in Bi₂Se₃ by over half.", "We haven't compared a gradient at Tl with measurement, so the known error doesn't cover it.", "The gradients are those of the magnetic state, whose order, uneven filling of the orbitals or slight distortion can give a site a gradient or an asymmetry that the structure's symmetry forbids. Where it makes a site's atoms differ, the largest is given. An NQR line leaves out the hyperfine field of that order, which would split it.", "The remaining notes are on the crystal's structure and ground state.", "A partly filled 5f shell has several states in r²SCAN, and a calculation can end in one that is up to 0.1 eV per atom above the lowest, with another gap and another ranking of the magnetic orders.", "The ground state's moments on uranium are the spins alone, without the orbital moments that spin–orbit coupling brings. The real moments on uranium, and their order, may be quite different, or they may vanish.", "r²SCAN puts the filled 5f levels of uranium too high and the empty ones too low, so the real gap may be much wider than r²SCAN's. The ground state leaves out spin–orbit coupling, which may narrow or close its gap.", "r²SCAN+rVV10 can choose the wrong magnetic order, or give one to a crystal that really has none."], "caution": "The crystal's structure or ground state is in some doubt; see the notes after the results.", "values": {"sites": {"Tl": {"Vzz_1e21_V_per_m2": -4.71, "asymmetry": 0.31}, "U": {"Vzz_1e21_V_per_m2": null}, "Te1": {"Vzz_1e21_V_per_m2": 4.28, "asymmetry": 0.4}, "Te2": {"Vzz_1e21_V_per_m2": 4.55, "asymmetry": 0.74}, "Cl": {"Vzz_1e21_V_per_m2": 2.83, "asymmetry": 0.27, "Vzz_axis": "towards a neighbouring U", "isotope": "35Cl", "quadrupole_coupling_size_MHz": 5.6, "highest_NQR_line_MHz": 2.83}}}, "structure": {"cell": {"a": 9.025, "b": 4.451, "c": 9.327, "beta": 107.03}, "sites": [["Tl", "2e", 0.2564, 0.25, 0.1915], ["U", "2e", 0.1714, 0.25, 0.6875], ["Te", "2e", 0.8126, 0.25, 0.5419], ["Te", "2e", 0.87, 0.25, 0.1081], ["Cl", "2e", 0.4649, 0.25, 0.8052]], "relaxed_in": "r²SCAN+rVV10", "starting_structure": "a calculated one from the Alexandria database"}, "ground_state": {"method": "r²SCAN+rVV10", "program": "dft", "energy_above_hull_meV_per_atom": 82, "magnetic_order": "antiferromagnetic"}, "notes_on_the_results": {"notes": ["In 10²¹ V/m², Vzz comes out as −6.35 (asymmetry 0.75) at U. That isn't given as a value, since the f shell may be partly filled, and this calculation can't be relied on for which of its orbitals are filled.", "By Löwdin's projections, Cl's p orbital along the axis of Vzz holds 1.70 electrons, and the two across it 1.80 each on average. These counts move charge from anions to cations, so they compare only between sites with like neighbours, and to about 0.03 electron. In our tests an imbalance of under 0.2 electron followed the gradient poorly.", "The remaining notes are on the crystal's structure and ground state.", "The crystal's relaxation moved far from the starting structure."]}, "run_times": {"this_property": ["r²SCAN+rVV10 single point with electric field gradients (10 atoms, 120 k-points, spin-polarised): 14 min on 16 vCPUs (Intel Xeon).", "r²SCAN+rVV10 single point (10 atoms, 120 k-points, spin-polarised): 12 min on 16 vCPUs (Intel Xeon).", "Together these used 6.9 vCPU-hours."]}}